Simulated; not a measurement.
{"formula": "LaAg3Se3", "space_group": "R-3", "property": "phonon spectrum", "method": {"name": "harmonic phonons by finite displacements in r²SCAN+rVV10", "program": "The DFT code for the forces and phonopy 4.13 for the interpolation, with our own scripts for the force constants and sums", "known_error": "In our tests of r²SCAN on insulators without moments, the highest optical frequency at Γ, without any longitudinal shift, was typically 1.3% from the measured one (91 crystals) and the entropy at 298 K 1.2% (62), with nine in ten within about 6 and 4%, but one soft polar mode was 30% too low."}, "notes": ["The force constants are from frozen waves at 4 distinct wavevectors, on a superlattice that is at least 15 Å across.", "The LO–TO splitting is from Born charges and ε∞ found by perturbation theory with r²SCAN.", "The optical frequencies at Γ are without the shift of the longitudinal modes.", "The sums over the modes are given whether or not the crystal survives to each temperature, and leave out anharmonicity and thermal expansion.", "An instability between the calculated wavevectors could be missed, as could a weak one to a uniform strain.", "The Debye temperature is that of a Debye spectrum with the same mean frequency, and can lie far from the usual one, which rests on the sound waves.", "The dispersion's lines are in the reciprocal axes of the conventional cell, and run from Γ up to the wave that doubles the primitive cell. A point with * is interpolated, which is least sure for the lowest branches, and can make a real mode imaginary. At ζ = 0 the longitudinal modes have their shift for that direction.", "Wavevectors q are in the reciprocal axes of the conventional cell.", "The remaining notes are on the crystal's structure and ground state.", "r²SCAN+rVV10 puts Cu's and Ag's filled d levels too high, so such a compound's gap is typically 0.6 to 1.1 eV too narrow, and can close."], "values": {"has_imaginary_modes": false, "highest_frequency_cm-1": 198, "optical_frequencies_at_gamma_cm-1": [44, 48, 48, 48, 56, 56, 59, 59, 61, 62, 62, 62, 68, 68, 79, 83, 83, 84, 106, 110, 110, 133, 140, 140, 144, 148, 148, 150, 150, 154, 154, 161, 161, 162, 167, 173, 173, 178, 178], "highest_longitudinal_frequency_at_gamma_cm-1": 192, "frequencies_at_zone_boundary_cm-1": {"q = (0, 0, 3/2)": [30, 30, 40, 40, 42, 48, 55, 55, 58, 61, 61, 61, 63, 63, 65, 65, 68, 80, 80, 89, 89, 101, 113, 113, 134, 134, 139, 150, 150, 152, 152, 153, 154, 154, 162, 165, 165, 167, 167, 168, 182, 198], "q = (1/2, 0, 1/2)": [31, 34, 36, 41, 46, 48, 49, 55, 56, 57, 59, 60, 60, 66, 67, 69, 72, 74, 79, 89, 95, 99, 104, 111, 138, 139, 140, 142, 146, 149, 151, 156, 156, 156, 157, 161, 162, 167, 173, 178, 178, 189], "q = (0, 1/2, 1)": [32, 40, 41, 43, 45, 49, 49, 51, 53, 55, 56, 59, 64, 64, 69, 69, 73, 76, 80, 92, 95, 100, 105, 110, 135, 140, 141, 144, 148, 148, 150, 154, 156, 156, 156, 162, 165, 171, 174, 177, 179, 183]}, "dispersion_cm-1": {"(ζ, 0, 0)": {"ζ = 0": [0, 0, 0, 44, 48, 49, 49, 56, 56, 59, 59, 61, 62, 62, 62, 68, 70, 79, 83, 84, 84, 106, 110, 110, 133, 140, 144, 147, 147, 150, 150, 150, 154, 157, 161, 162, 167, 173, 173, 178, 178, 192], "ζ = 3/4*": [28, 32, 40, 41, 45, 48, 51, 53, 57, 57, 60, 62, 62, 64, 65, 68, 69, 77, 82, 88, 91, 103, 107, 112, 134, 139, 143, 145, 148, 149, 150, 153, 155, 157, 160, 161, 166, 168, 172, 175, 181, 188], "ζ = 3/2": [32, 40, 41, 43, 45, 49, 49, 51, 53, 55, 56, 59, 64, 64, 69, 69, 73, 76, 80, 92, 95, 100, 105, 110, 135, 140, 141, 144, 148, 148, 150, 154, 156, 156, 156, 162, 165, 171, 174, 177, 179, 183]}, "(ζ, ζ, 0)": {"ζ = 0": [0, 0, 0, 44, 48, 49, 49, 56, 56, 59, 59, 61, 62, 62, 62, 68, 70, 79, 83, 84, 84, 106, 110, 110, 133, 140, 144, 147, 147, 150, 150, 150, 154, 157, 161, 162, 167, 173, 173, 178, 178, 192], "ζ = 1/3*": [33, 35, 37, 42, 44, 48, 50, 52, 54, 56, 58, 59, 62, 66, 68, 69, 71, 73, 79, 96, 98, 100, 103, 111, 135, 140, 142, 143, 145, 146, 151, 153, 157, 157, 159, 162, 164, 167, 170, 179, 182, 184], "ζ = 1/2": [32, 40, 41, 43, 45, 49, 49, 51, 53, 55, 56, 59, 64, 64, 69, 69, 73, 76, 80, 92, 95, 100, 105, 110, 135, 140, 141, 144, 148, 148, 150, 154, 156, 156, 156, 162, 165, 171, 174, 177, 179, 183]}, "(0, 0, ζ)": {"ζ = 0": [0, 0, 0, 44, 48, 49, 49, 56, 56, 59, 59, 61, 62, 62, 62, 68, 68, 79, 83, 83, 84, 108, 110, 110, 140, 140, 144, 147, 147, 150, 150, 151, 154, 154, 161, 161, 167, 173, 173, 178, 178, 192], "ζ = 3/4*": [18, 18, 39, 43, 47, 47, 49, 54, 54, 60, 60, 61, 62, 62, 63, 68, 68, 79, 83, 86, 86, 105, 111, 111, 137, 137, 141, 149, 149, 150, 150, 153, 156, 156, 161, 161, 164, 171, 171, 171, 181, 195], "ζ = 3/2": [30, 30, 40, 40, 42, 48, 55, 55, 58, 61, 61, 61, 63, 63, 65, 65, 68, 80, 80, 89, 89, 101, 113, 113, 134, 134, 139, 150, 150, 152, 152, 153, 154, 154, 162, 165, 165, 167, 167, 168, 182, 198]}}, "density_of_states": {"bin_width_cm-1": 10, "percent_of_modes": [0, 0, 2, 4, 9, 11, 11, 6, 3, 3, 5, 2, 0, 5, 10, 12, 7, 5, 4, 0]}, "mean_frequency_cm-1": 105, "mean_frequency_by_element_cm-1": {"Ag": 73, "La": 107, "Se": 136}, "debye_temperature_of_the_mean_frequency_K": 201, "widest_gap_cm-1": 20, "branch_groups": [{"branches": 24, "range_cm-1": [0, 113], "kinetic_energy_percent": {"Ag": 64, "La": 18, "Se": 18}}, {"branches": 18, "range_cm-1": [133, 198], "kinetic_energy_percent": {"Se": 77, "Ag": 14}}], "zero_point_energy_meV_per_atom": 19.5, "vibrational_free_energy_meV_per_atom": {"50 K": 18, "100 K": 10, "200 K": -20, "298 K": -62, "600 K": -235, "1000 K": -524}, "vibrational_entropy_J_per_K_mol_atoms": {"50 K": 9.0, "100 K": 20.7, "200 K": 36.1, "298 K": 45.7, "600 K": 62.9, "1000 K": 75.6}, "isochoric_heat_capacity_J_per_K_mol_atoms": {"50 K": 13.1, "100 K": 20.2, "200 K": 23.6, "298 K": 24.3, "600 K": 24.8, "1000 K": 24.9}, "isochoric_specific_heat_at_298_K_J_per_g_K": 0.243, "mean_on_site_force_constant_N_per_m": {"Ag": 42, "La": 107, "Se": 95}, "rms_displacement_along_one_axis_at_298_K_Å": {"Ag": 0.152, "La": 0.104, "Se": 0.115}, "rms_displacement_along_one_axis_at_0_K_Å": {"Ag": 0.051, "La": 0.038, "Se": 0.045}, "rms_displacement_by_axis_at_298_K_Å": {"Ag": {"c": 0.145, "perpendicular to c": 0.155}, "La": {"c": 0.106, "perpendicular to c": 0.102}, "Se": {"c": 0.116, "perpendicular to c": 0.114}}}, "structure": {"cell": {"a": 7.509, "c": 21.143}, "sites": [["Ag", "18f", 0.0031, 0.3497, 0.3731], ["La", "6c", 0, 0, 0.1664], ["Se", "18f", -0.0064, 0.3338, 0.9101]], "relaxed_in": "r²SCAN+rVV10", "starting_structure": "a calculated one, made by putting other elements into a structure from the Materials Project or the Crystallography Open Database and relaxing it with the learned potential PET-OMat"}, "ground_state": {"method": "r²SCAN+rVV10", "program": "dft", "energy_above_hull_meV_per_atom": 34, "magnetic_order": "none"}, "notes_on_the_results": {"notes": ["The zone's boundary is listed only where a wave doubles the cell. The softest mode there has 41% of its kinetic energy on Ag, 34% on Se and 25% on La, and moves the atoms mostly perpendicular to c. La moves furthest."]}, "run_times": {"this_property": ["r²SCAN+rVV10 single point (14 atoms, 4×4×4 k-mesh): 24 s on 4 vCPUs (AMD EPYC).", "r²SCAN+rVV10 single point, 63 runs: from 12 s (14 atoms, 4×4×4 k-mesh) to 57 s (28 atoms, 32 k-points) on 16 vCPUs (AMD EPYC), summing to 33 min.", "r²SCAN DFPT permittivity and Born charges with their ground state (14 atoms, 4×4×4 k-mesh, further k-points of its own for the field's response): 1.7 min on 16 vCPUs (AMD EPYC).", "phonopy, phonon spectrum and thermal properties from given force constants (14 atoms): 5 s on 4 vCPUs (AMD EPYC).", "phonopy, phonon density of states from given force constants (14 atoms): 3 s on 4 vCPUs (AMD EPYC).", "phonopy, phonon dispersion from given force constants (14 atoms): 1 s on 4 vCPUs (AMD EPYC).", "Together these used 9.4 vCPU-hours."]}}